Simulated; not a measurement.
{"step": "SiH2I* → SiHI* + H*", "face": "tetragonal WSi₂(112)", "about": "Part of a network of reactions for the thermal atomic layer deposition of WSi2 on itself. The slab was cut from the crystal at rev-vdW-DF2's lattice (a = 3.226, c = 7.858 Å), and is 8.4 Å thick, with its lowest 57% of atoms held and Si outermost. In rev-vdW-DF2 it had the lowest surface energy of 19 endings of 9 low-index faces that aren't polar, each in its smallest cell, at chemical potentials midway between those of the film's equilibria with its two neighbouring solids. In rev-vdW-DF2's tests of this slab with Cl, CO and an adatom, a finer k-mesh than the energies' moved an energy of adsorption by up to 0.005 eV (0.3%), a wider cell (where the site was the same) by 0.04 eV (2.4%), and more held layers by 0.09 eV (5.5%), where the percentages are of those energies' mean size. Its outer atoms shift off their symmetric places, in patterns that lie within 0.02 eV a cell of one another. The film is taken to be this form of the crystal, though it may grow in another, or be amorphous.", "method": "Plane-wave PAW DFT in our DFT code. rev-vdW-DF2 made the structures and vibrations, from starts that learned potentials proposed, and r²SCAN+rVV10, optB88-vdW and RPBE are single points on those structures. optB88-vdW is close kin to rev-vdW-DF2, so their agreement shows little, and RPBE has no dispersion, so it binds large fragments too weakly. A star marks what is adsorbed. Each fragment is alone in its cell on a clean face, where a film that grows is crowded and rough. Energies are electronic, with no zero-point energy unless they say so. The slab is W24Si60, with its lowest 48 atoms held, in a cell of 1.24 nm² by 25 Å, with a dipole correction. Its k-mesh is 2×2 shifted for structures and 3×3 for energies, which are extrapolated from a Gaussian smearing of 0.2 eV. Each energy had a search for lower electronic states. rev-vdW-DF2's also tested for a magnet, and the other methods have spin only where it found one. Wavenumbers are with the slab held still, so by the reduced mass the stretch of a bond to one of its atoms is too low, by up to about half where that atom is much the lighter. Reactants and products are each at their lowest found, and apart, from runs that aren't among those timed here. Atoms count as bonded within 1.22 times the sum of their covalent radii plus 0.1 Å, and hollows of different stacking aren't told apart.", "search": "The learned potential PET-MAD began 18 scans and 40 guesses with the bonds half made, and refined the lowest, which it also tried at 24 other places. Another learned potential climbed from 32 copies of the lowest tops. DFT tried 3 of the lowest paths, and a lower one may exist. Moves between sites and conformers are taken to be faster than the step. One calculator jumped between all these structures, which is the likely cause of any warning on its trajectory's energy.", "known_errors": ["Against 15 barriers of small molecules on Ru, Rh, Ir and NiAl, derived from measurements (three are those of functionals that match molecular beams, one of them RPBE), the mean absolute error was 0.41 eV (46% of the mean size) in rev-vdW-DF2, 0.50 (55%) in r²SCAN+rVV10, 0.35 (39%) in optB88-vdW and 0.16 (18%) in RPBE. On average rev-vdW-DF2 put the 7 from the gas 0.56 eV (77%) too low, the 5 splittings on the surface 0.29 eV (31%) too low and the 3 recombinations 0.28 eV (22%) too high. In rev-vdW-DF2, 29 differences between them of over 0.2 eV (0.87 on average) were 58% off, and 86% had the right sign. So rev-vdW-DF2 missed our pass mark (0.2 eV and 25%, with differences under 50% off and 85% right in sign). RPBE met it. Trends between faces are barely tested. No measured case had a halogen, a precursor or a large ligand, or was on Mo or a silicide.", "A random 162 steps were searched again on PET-MAD alone, about three times as hard and from another seed. In rev-vdW-DF2 its top was over 0.1 eV lower (about 14% of a typical barrier) in 24, and that much higher in 11. Only 10 of the lower ones were converged saddles that lead to the products, and those were at most 0.5 eV lower.", "As a test of the program alone, VASP made r²SCAN+rVV10 single points on the same structures for 1099 steps of smaller fragments without spin. Its barriers differed from our DFT code's by a mean 0.004 eV (0.6% of their mean size), and by at most 0.03."], "outcome": "The top is a saddle that was converged on DFT's forces, with a negative curvature along its mode. DFT relaxations from its two sides gave the structures before and after it. Those could stop at 0.05 eV/Å, so either may be a shelf and no true minimum.", "top_above_the_reactants_eV": {"rev-vdW-DF2": 0.46, "r²SCAN+rVV10": 0.53, "optB88-vdW": 0.53, "RPBE": 0.56, "range": "0.10 eV, 19% of their mean size (0.07 eV without RPBE)"}, "reaction_energy_eV": {"rev-vdW-DF2": -0.46, "r²SCAN+rVV10": -0.59, "optB88-vdW": -0.37, "RPBE": -0.33, "range": "0.26 eV, 59% of their mean size (0.22 eV without RPBE)", "signs": "agree"}, "rates": {"about": "By transition-state theory, at kT/h over the highest in free energy of the top and the two sides, with no tunnelling, diffusion or count of equivalent paths. Where two fragments meet, a constant is per site, and is to be multiplied by both coverages. The adsorbate's atoms vibrate harmonically on a rigid slab, with imaginary modes and those under 50 cm⁻¹ raised to that, which understates the entropy of what is loosely bound.", "°C": [200, 300, 400], "forward": {"rev-vdW-DF2_zero_point_change_to_the_top_eV": -0.05, "rev-vdW-DF2_prefactor_over_the_top_at_300_°C_per_s": "8.9e+11", "log10_rate_constant_per_s": {"rev-vdW-DF2": [7.6, 8.4, 8.9], "r²SCAN+rVV10": [6.9, 7.8, 8.4], "optB88-vdW": [6.9, 7.8, 8.4], "RPBE": [6.5, 7.5, 8.1], "range": [1.1, 0.9, 0.8], "range_without_RPBE": [0.7, 0.6, 0.5]}}, "backward": {"rev-vdW-DF2_zero_point_change_to_the_top_eV": -0.04, "rev-vdW-DF2_prefactor_over_the_top_at_300_°C_per_s": "3.7e+12", "log10_rate_constant_per_s": {"rev-vdW-DF2": [3.2, 4.8, 6.0], "r²SCAN+rVV10": [1.1, 3.1, 4.6], "optB88-vdW": [3.4, 5.0, 6.1], "RPBE": [3.5, 5.1, 6.2], "range": [2.4, 2.0, 1.6], "range_without_RPBE": [2.3, 1.9, 1.5]}}}, "in_rev-vdW-DF2": {"apart": {"SiH2I*": "Si to 1 Si", "H*": "H to 1 Si", "SiHI*": "Si to 1 Si and 1 W"}, "along_the_path": {"before": {"eV_against_the_top_on_the_structures_mesh": -0.5, "parting_Si1–H3_Å": 1.5, "bonded": "Si to 1 Si"}, "top": {"eV_against_the_top_on_the_structures_mesh": 0.0, "parting_Si1–H3_Å": 1.6, "bonded": "Si to 2 Si"}, "after": {"eV_against_the_top_on_the_structures_mesh": -0.72, "parting_Si1–H3_Å": 3.47, "bonded": "Si to 2 Si; H to 1 Si"}}, "at_the_top": {"bonds_to_the_slab_Å": {"Si1–Si(s)": [2.38, 2.78]}, "own_bonds_Å": {"Si1–H2": 1.5, "Si1–H3": 1.6, "Si1–I4": 2.51}, "bader_charge_e": -0.2, "bader_charges_e": {"Si1": 1.47, "H2": -0.61, "H3": -0.57, "I4": -0.48}, "work_function_eV": {"clean": 4.63, "with_it": 4.75}, "largest_move_of_a_slab_atom_Å": 0.17, "wavenumbers_cm-1": "50i 25 49 109 256 309 447 594 782 864 1250 2100", "structure_Å": "Si1 0.00 0.00 1.85; H2 -0.89 -0.68 2.85; H3 1.14 -1.09 1.55; I4 1.55 1.57 3.04; Si(s) -0.70 -1.24 -0.54; Si(s) -1.16 1.20 0.15"}}, "run_times": ["a search for a fragment's poses with the learned potential PET-MAD (88 atoms): 162 s on 16 vCPUs (Intel Xeon).", "a search for a step's saddles with the learned potential PET-MAD (88 atoms): 1,703 s on 16 vCPUs (AMD EPYC).", "rev-vdW-DF2 search for a saddle and its ends in our DFT code, with the learned potential PET-MAD choosing the steps, 2 runs (88 atoms): 794 to 1,202 s each on 16 vCPUs (Intel Xeon).", "rev-vdW-DF2 relaxation of a slab in our DFT code (84 atoms): 26 s on 16 vCPUs (AMD EPYC).", "rev-vdW-DF2 single point on a slab in our DFT code, with a search for lower electronic states, 3 runs (84 to 88 atoms): 16 to 225 s each on 16 vCPUs (AMD EPYC).", "r²SCAN+rVV10 single point on a slab in our DFT code, with a search for lower electronic states, 2 runs (84 to 88 atoms): 82 to 153 s each on 16 vCPUs (AMD EPYC).", "optB88-vdW single point on a slab in our DFT code, with a search for lower electronic states, 2 runs (84 to 88 atoms): 29 to 38 s each on 16 vCPUs (AMD EPYC).", "RPBE single point on a slab in our DFT code, with a search for lower electronic states, 2 runs (84 to 88 atoms): 19 to 36 s each on 16 vCPUs (AMD EPYC).", "searches for saddles and their ends with a learned potential, and not DFT (88 atoms): 15 s on one shared H100.", "rev-vdW-DF2 force constants of an adsorbate by finite differences in our DFT code (88 atoms): 404 s on 16 vCPUs (AMD EPYC)."]}